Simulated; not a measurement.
{"formula": "CaNiPdGa2", "space_group": "I-4m2", "property": "Bader charges", "method": {"name": "r²SCAN, with Bader's analysis of the density", "program": "our DFT code", "known_error": "In our tests on over 100 crystals, our DFT code's and VASP's mean charges of an element differed by 0.01 e in the median, and by about 0.3 e at most, in perchlorates, where our DFT code's match a calculation with all the electrons."}, "notes": ["A Bader charge is not an oxidation state: in a salt it's usually smaller, and in an alloy it also counts how the atoms share the space.", "Our own script averages the atoms' charges, and gives any maximum of the density on a bond between two like atoms of a non-metal or metalloid to those atoms.", "Electrons between the atoms, as in an electride, count as an atom's unless the density has a maximum there."], "values": {"mean_charges_e": {"Ca": 1.41, "Ni": -0.33, "Pd": -0.81, "Ga": -0.14}, "mean_basin_volumes_Å3": {"Ca": 13.7, "Ni": 16.1, "Pd": 21.1, "Ga": 18.5}}, "structure": {"cell": {"a": 4.064, "c": 10.657}, "sites": [["Ca", "2a", 0, 0, 0], ["Ni", "2c", 0, 0.5, 0.25], ["Pd", "2d", 0, 0.5, 0.75], ["Ga", "4e", 0, 0, 0.3775]], "relaxed_in": "r²SCAN", "starting_structure": "a calculated one from the Alexandria database"}, "ground_state": {"method": "r²SCAN", "program": "our DFT code", "energy_above_hull_meV_per_atom": 64, "magnetic_order": "none"}, "run_times": {"this_property": ["Our DFT code, r²SCAN single point with Bader charges (5 atoms, 972 k-points): 21 s on 4 vCPUs (AMD EPYC)."]}}